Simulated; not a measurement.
{"formula": "K2NaCaCl5", "space_group": "Cmc2_1", "property": "band gap", "method": {"name": "HSE06, without phonons or spin–orbit coupling, but for the values that name the coupling", "program": "dft"}, "notes": ["HSE06's band edges were sought on its k-mesh, at points where the ground state's bands lie at or near their edges, and where its own levels pointed to a narrower gap. So a place that symmetry doesn't fix is usually taken from those bands, and is only rough.", "Coordinates of k are in the reciprocal axes of the conventional cell."], "caution": "The crystal's structure or ground state is in some doubt; see the notes after the results.", "structure": {"cell": {"a": 4.169, "b": 17.522, "c": 13.444}, "sites": [["K", "4a", 0, 0.0945, 0], ["K", "4a", 0, 0.1333, 0.3762], ["Na", "4a", 0, 0.4694, 0.2165], ["Ca", "4a", 0, 0.218, 0.6543], ["Cl", "4a", 0, 0.0682, 0.6113], ["Cl", "4a", 0, 0.2705, 0.017], ["Cl", "4a", 0, 0.3051, 0.2858], ["Cl", "4a", 0, 0.371, 0.6787], ["Cl", "4a", 0, 0.4948, 0.9018]], "relaxed_in": "r²SCAN+rVV10", "starting_structure": "a calculated one from the Alexandria database"}, "values": {"band_gap_eV": 6.41, "gap_type": "indirect, but nearly direct", "valence_top_at": "near k = (0.1, 0.08, 0)", "conduction_bottom_at": "Γ", "least_direct_gap_eV": 6.42, "least_direct_gap_at": "Γ", "band_gap_with_spin_orbit_eV": 6.38}, "ground_state": {"method": "r²SCAN+rVV10", "program": "dft", "energy_above_hull_meV_per_atom": 36, "band_gap_eV": 5.63, "magnetic_order": "none"}, "notes_on_the_results": {"notes": ["At their nearest, the two edges' k-points lie 0.15 Å⁻¹ apart.", "The gap with spin–orbit coupling is HSE06's, less the 0.03 eV that the coupling takes from the gap in r²SCAN on this structure.", "The remaining notes are on the crystal's structure and ground state.", "The crystal's relaxation moved far from the starting structure."], "on_the_method": {"known_error": "In our tests on 19 halides to which it gave over 6 eV, HSE06 was 2 eV narrower than the measured gap on average."}}, "run_times": {"this_property": ["HSE06 single point with band energies (18 atoms, 12 k-points, bands at 4 k-points): 43 s on 16 vCPUs (Intel Xeon).", "r²SCAN single point, 2 runs (18 atoms): 22 s (20 k-points) and 49 s (96 k-points) on 4 vCPUs (Intel Xeon).", "r²SCAN single point with band energies (18 atoms, 20 k-points, bands at 55 k-points): 27 s on 16 vCPUs (Intel Xeon).", "r²SCAN single point with band energies (18 atoms, 20 k-points, bands at 19 k-points): 57 s on 4 vCPUs (Intel Xeon).", "r²SCAN+SOC single point with band energies (18 atoms, 20 k-points, with a search for the band edges over many further k-points): 3.6 min on 16 vCPUs (Intel Xeon).", "Together these used 84 vCPU-minutes.", "Of these, the runs added for a study of the band edges with spin–orbit coupling (methods run: r²SCAN, r²SCAN+SOC) used 73 vCPU-minutes.", "A calculation may also rest on runs that weren't added for it."]}}